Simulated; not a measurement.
{"formula": "ZrAl", "space_group": "P4/mmm", "property": "optical response and colour of a metal", "method": {"name": "r²SCAN", "program": "dft", "known_error": "In our tests on 21 metals, its reflectance near 633 nm missed the measured one by 4 percentage points in the median, but by 19 to 28 in copper, TiN and AuAl₂, and in an earlier test by 38 in VN."}, "notes": ["The spectrum is that of independent particles, without local fields or spin–orbit coupling. The free electrons' damping isn't calculated, but taken as 0.1 eV. The transitions between bands are smeared by 0.1 eV, and their lifetimes, which would smooth peaks and dips, are left out.", "A reflectance is a flat surface's at normal incidence, and the colour is that of its mirror reflection in daylight. They and ε are means over polarisations. The film is free-standing and has that mean ε, and the sunlight is AM1.5G. The sphere is far smaller than the wavelength, and a value for a range is a mean over photon energy.", "The lowest plasmon is taken as the first energy at which ε₁ rises through zero with an ε₂ under 2, or under 5 if that zero is sharp. The strongest peak of energy loss can lie far higher. Over 8 eV ε₁ often grazes zero, so the plasmon can be many eV wide, and another zero could have counted. Its energy hasn't been tested against measurement."], "values": {"unscreened_plasma_energy_of_free_electrons_eV": 5.45, "least_unscreened_plasma_energy_over_polarisations_eV": 4.76, "polarisation_of_plasmon_and_onset": "across c", "lowest_plasmon_eV": 16.27, "interband_onset_eV": null, "reflectance_percent": {"450 nm": 47, "550 nm": 47, "633 nm": 49, "650 nm": 50}, "permittivity_at_633_nm": {"ε1": 1.4, "ε2": 17}, "interband_ε2": {"0.5 eV": 28, "0.75 eV": 32, "1 eV": 20, "1.25 eV": 17, "1.5 eV": 17, "2 eV": 16, "3 eV": 15, "5 eV": 9.7}, "colour_CIELAB": {"L*": 75, "a*": 2, "b*": 1, "C*": 2}, "sunlight_absorbed_by_an_opaque_piece_percent": 44, "daylight_through_a_10_nm_film_percent": 28, "width_of_hyperbolic_range_eV": 0.0, "absorption_of_a_small_sphere_in_water_um2_per_um3": {"400 to 700 nm": 15, "700 to 1350 nm": 7.2}, "mean_interband_ε2_from_800_to_2500_nm": 23}, "structure": {"cell": {"a": 3.037, "c": 4.17}, "sites": [["Zr", "1a", 0, 0, 0], ["Al", "1d", 0.5, 0.5, 0.5]], "relaxed_in": "r²SCAN", "starting_structure": "a calculated one from the Alexandria database"}, "ground_state": {"method": "r²SCAN", "program": "dft", "energy_above_hull_meV_per_atom": 63, "magnetic_order": "none"}, "notes_on_the_results": {"notes": ["The free electrons' plasma energy is 5.45 eV (5.8 across c and 4.8 along c). The plasmon is given for light polarised across c, where the crystal conducts best. That polarisation's ε₁ first rises through zero at 1.69 eV, but with an ε₂ of 18 that is too damped to count as a plasmon. The lowest zero that is sharp, or has little loss, is the plasmon at 16.27 eV.", "Up to 8 eV, the mean ε₂ of the transitions between bands has a local peak of 33 at 0.7 eV. For light polarised across c, the ε₂ of the transitions between bands is already over 1 at 0.3 eV, the lowest energy that is looked at, so no onset is given. A clear window, in which it stays under 1 just above the plasmon, is looked for only where the plasmon lies under 5 eV.", "At 633 nm, depending on the polarisation, it reflects 51% across c and 47% along c, a contrast of 4 points.", "The absorption of a small sphere of it in water has no strong, clear peak between 0.5 and 5 eV, but rises to 50 μm² per μm³ by 5 eV. The sphere's plasmon needs ε₁ near −3.5 and a small ε₂.", "From 2.79 eV to 3.74 eV, ε₁ is negative for one polarisation and positive for another, and that is the widest of several such stretches. But to count as hyperbolic it has to be larger in size than ε₂ in both, and no such range is 0.05 eV wide. Within that stretch it comes nearest at 3.09 eV, where ε is 1.4 + 17i across c and −1.1 + 13i along c.", "The remaining notes are on the crystal's structure and ground state.", "The crystal's relaxation began in space group Cmmm with 4 atoms in the primitive cell, and ended within 0.03 Å of the higher symmetry of space group P4/mmm.", "Another structure of this formula, one from the Materials Project in space group Cmcm, lies 41 meV per atom below the crystal."]}, "run_times": {"this_property": ["r²SCAN single point with independent-particle optics (2 atoms, 1,400 k-points, 700-point k-mesh for the optics, 27 bands, k·p interpolation between the k-points): 30 s on 4 vCPUs (Intel Xeon)."]}}